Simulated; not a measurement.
{"formula": "Ni3VTe2Se2", "space_group": "Cmm2", "property": "surface energy and work function", "of": {"face": "(1 1 0)", "termination": "half a plane of Ni, with Te at 1.31 Å beneath it as cut"}, "method": {"name": "r²SCAN on a slab", "program": "dft", "known_error": "In our r²SCAN tests on four faces of Fe and Ni, work functions were 0.25 to 1.0 eV too low, and Fe's mean surface energy matched measurement; other magnets' are untested."}, "notes": ["The slab was started in the crystal's magnetic order, and no other was tried at the face.", "The surface stress is rough: in our test on one face of a metal, it went from 0.8 to 1.9 N/m with the mesh and the thickness.", "The moments are sizes, for each element's outermost atoms, however deep those lie. Each is within a sphere whose radius is about 0.4 of its atom's shortest bond, so a change in that bond at the face changes the value by that alone.", "The cut leaves half of one plane on each side, and a face that ends in a whole plane can have very different values.", "The cut breaks 3.2 Ni–Se (2.35 Å), 3.2 Ni–Te (2.51 Å) and 3.2 Ni–V (2.79 Å) bonds per nm², for the two new faces together.", "The slab is bare and stoichiometric. A learned potential (PET-OMat) chose its cut, and r²SCAN relaxed it from the crystal's own positions, with its middle held. A reconstruction may have been missed, and no other thickness was tried.", "The values leave out spin–orbit coupling.", "The remaining notes are on the crystal's structure and ground state.", "Without a U, r²SCAN can turn an insulating sulfide or selenide with moments into a metal, as r²SCAN did GaV₄S₈ in our tests, though most such metals had no gap in HSE06 either.", "r²SCAN can give a metal moments that are too large, or that the real one lacks, and can choose the wrong order."], "caution": "Some of these results are doubtful; see the notes after them.", "values": {"surface_energy_J_per_m2": 0.2, "work_function_eV": 4.91, "tensile_surface_stress_averaged_over_directions_N_per_m": 0.5, "outer_atoms_move_out_from_slab_middle_A": {"Ni": -2.64}, "moment_within_spheres_of_topmost_atoms_μB": {"Ni": 0.61, "V": 0.2}, "their_moment_within_spheres_in_the_crystal_μB": {"Ni": 0.55, "V": 0.49}}, "structure": {"cell": {"a": 7.87, "b": 7.894, "c": 5.569}, "sites": [["Ni", "2a", 0, 0, 0], ["Ni", "4c", 0.25, 0.25, 0.4735], ["V", "2a", 0, 0, 0.4885], ["Te", "4e", 0, 0.2641, 0.7519], ["Se", "4d", 0.2425, 0, 0.2449]], "relaxed_in": "r²SCAN", "starting_structure": "a calculated one from the Open Quantum Materials Database", "slab": {"atoms": 32, "thickness_A": 11.1, "surface_cell": {"a": 5.57, "b": 11.15, "gamma": 90.0}}}, "ground_state": {"method": "r²SCAN", "program": "dft", "energy_above_hull_meV_per_atom": 74, "magnetic_order": "ferromagnetic"}, "notes_on_the_results": {"notes": ["Relaxing forms new Ni–Se bonds of 2.37 Å in place of severed ones.", "It moves Ni atoms by up to 4.6 Å, so the values are of a face that has rearranged, and may no longer end as it was cut.", "The atoms of so soft a crystal can stay where they began, with forces under the limit, so the outer atoms' moves are unsure.", "Another cut of this face gives 0.23 J/m², as the mean of its two sides."]}, "run_times": {"this_property": ["The learned potential PET-OMat, first guess at the structure, which DFT may not use (8 atoms): 9 s on 4 vCPUs (AMD EPYC).", "The learned potential PET-OMat, screening and relaxations of candidate slabs, 4 runs (at most 96 atoms): from 58 s (1 face) to 7.5 min (12 faces) on 16 vCPUs (AMD EPYC), summing to 14 min.", "r²SCAN relaxation in a fixed cell, 5 runs (spin-polarised, cell with vacuum): from 56 s (16 atoms, 49 k-points, 4 steps) to 23 min (32 atoms, 28 k-points, 37 steps) on 16 vCPUs (Intel Xeon), summing to 52 min.", "r²SCAN single point, 10 runs (spin-polarised): from 57 s (8 atoms, 1,200 k-points) to 5.3 min (32 atoms, 50 k-points, cell with vacuum) on 16 vCPUs, summing to 30 min.", "Together these used 26 vCPU-hours.", "These runs were for 5 cuts of its faces together."]}}